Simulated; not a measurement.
{"formula": "PtAu2Sn8", "space_group": "C2/m", "property": "plasma frequency and Fermi velocity", "method": {"name": "r²SCAN", "program": "The DFT code and BoltzTraP2 26.3.1", "known_error": "In our tests on 28 metals, its plasma frequencies missed the measured ones by 13% in the median and were mostly too high, most of all in the magnets Fe and FeSn, at 1.7 and 2.6 times the measured."}, "notes": ["BoltzTraP2 interpolated the bands from 12009 irreducible k-points. The sums over the Fermi surface are at 300 K, without spin–orbit coupling. The plasma frequency is Drude's, unscreened. All electrons are taken to have one mean free path λ, which isn't calculated. Correlations that make electrons heavier are left out.", "The remaining notes are on the crystal's structure and ground state.", "r²SCAN puts grey tin, the reference for Sn, about 0.1 eV per atom too far below white tin, the metal (against the real difference in Mehl et al., arXiv:2010.07168). So a metal's formation energy can be about 0.1 eV too high for each Sn atom, as our fit to measured intermetallics also finds, with a wide scatter. That changes its energy above the hull only where elemental Sn is a competing phase."], "structure": {"cell": {"a": 26.31, "b": 3.731, "c": 5.669, "beta": 94.86}, "sites": [["Pt", "2a", 0, 0, 0], ["Au", "4i", 0.3694, 0, 0.4443], ["Sn", "4i", 0.0931, 0, 0.2245], ["Sn", "4i", 0.1736, 0, 0.8839], ["Sn", "4i", 0.2786, 0, 0.6805], ["Sn", "4i", 0.4658, 0, 0.2844]], "relaxed_in": "r²SCAN", "starting_structure": "a calculated one from the Alexandria database"}, "values": {"plasma_frequency_eV": 5.41, "rms_fermi_velocity_1e5_m_per_s": 8.47, "resistivity_times_mean_free_path_1e-16_ohm_m2": 15.2, "lowest_plasma_frequency_eV": 4.82, "highest_plasma_frequency_eV": 6.01, "resistivity_times_mean_free_path_along_best_axis_1e-16_ohm_m2": 12.3, "resistivity_times_mean_free_path_along_worst_axis_1e-16_ohm_m2": 18.6}, "ground_state": {"method": "r²SCAN", "program": "dft", "energy_above_hull_meV_per_atom": 62, "magnetic_order": "none"}, "notes_on_the_results": {"notes": ["The plasma frequency is 6.01 eV along b, 5.32 at 17° from c and 4.82 at 17° from the normal to the bc plane, with a root mean square of 5.41. On their own k-mesh, these sums have 0.39 states per eV and atom at the Fermi level.", "The resistivity times λ is 12.3 × 10⁻¹⁶ Ω m² along b, 15.9 at 32° from c and 18.6 at 25° from [101], with a harmonic mean of 15.2."]}, "run_times": {"this_property": ["r²SCAN single point with band energies, 23 runs (11 atoms, 192 k-points): from 11 s (bands at 95 k-points) to 79 s (bands at 598 k-points) on 16 vCPUs, summing to 19 min.", "BoltzTraP2, band interpolation and Boltzmann transport, 4 runs (11 atoms, 9 bands): from 10 s (95 irreducible k-points) to 27 s (1,569 irreducible k-points) on 4 vCPUs (AMD EPYC), summing to 66 s.", "BoltzTraP2, band interpolation and Boltzmann transport, 2 runs (11 atoms, 9 bands): 2.2 min (4,361 irreducible k-points) and 6.7 min (12,009 irreducible k-points) on 32 vCPUs (AMD EPYC).", "Together these used 9.9 vCPU-hours."]}}